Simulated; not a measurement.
{"formula": "Ca2PdGa", "space_group": "R3m", "property": "orbital make-up of the electronic states", "method": {"name": "r²SCAN+rVV10, with Löwdin's projections of the states", "program": "our DFT code", "known_error": "In our tests on 61 crystals, our DFT code and VASP agreed within 0.05 eV on a centre and 1 point on a share nine times in ten, but another choice of orbitals often changes a share by 10 to 60% of itself, and typically moves a centre by 0.1 eV, or by 0.3 for an early metal's d and 0.7 for a metal's p."}, "notes": ["Our DFT code projects the states on free atoms' orbitals, made orthogonal by Löwdin's method, and our own script averages over energy, so counts and shares are approximate.", "A shell's centre is the mean energy of the middle 80% of its filled states, over all its element's atoms, and its marks are the means around their 10% and 90% points. Its count includes its share of the bonds, so a formally empty shell has one too.", "Energies are from the Fermi level, and states are counted down to −12 eV, or −17 for Ga 4s and Ga 4p. A shell may have gaps between its marks, so its centre is a mean and needn't be a level. Weight in a distant band can pull a mark far out, and the centre too.", "Densities of states are of both spins, and are converged to about 5%, except beside narrow peaks and in dips. Those at the Fermi level are averaged over about 0.1 eV, so beside a steep edge they take in its tail.", "The rest of the states lies in shells that aren't named, such as most elements' outer s, or in no orbital, as between the atoms. Most metals' empty p shells aren't projected on, so their neighbours' counts and shares take in part of that weight.", "The empty d shell of Ca is projected on for the shares, and not for the counts.", "The d shell of Ca is wide enough to take in part of the neighbours' states, so its weight at the Fermi level can be too high."], "values": {"filled_shells": {"Pd 4d": {"electrons_per_atom": 9.5, "centre_eV": -3.32, "lower_mark_eV": -4.2, "upper_mark_eV": -2.4}, "Ga 4s": {"electrons_per_atom": 1.5, "centre_eV": -6.31, "lower_mark_eV": -7.7, "upper_mark_eV": -1.4}, "Ga 4p": {"electrons_per_atom": 2.9, "centre_eV": -2.06, "lower_mark_eV": -4.1, "upper_mark_eV": -0.2}}, "states_at_the_fermi_level_per_eV_per_atom": 0.69, "mean_states_per_eV_per_atom_in_ranges_from_the_fermi_level": {"−1.5 to 0 eV": 0.52, "−0.3 to 0 eV": 0.74, "0 to 0.3 eV": 0.62, "0 to 1.5 eV": 0.7}, "shares_at_the_fermi_level_percent": {"Ga 4p": 42, "Ca 3d": 32, "Pd 4d": 8, "Ga 4s": 2, "the rest": 16}, "states_at_the_fermi_level_per_eV_per_atom_of_its_element": {"Ca 3d": 0.44, "Pd 4d": 0.23, "Ga 4s": 0.055, "Ga 4p": 1.15}}, "structure": {"cell": {"a": 4.337, "c": 21.114}, "sites": [["Ca", "3a", 0, 0, 0], ["Ca", "3a", 0, 0, 0.174], ["Pd", "3a", 0, 0, 0.4195], ["Ga", "3a", 0, 0, 0.7541]], "relaxed_in": "r²SCAN+rVV10", "starting_structure": "a calculated one from the Alexandria database"}, "ground_state": {"method": "r²SCAN+rVV10", "program": "our DFT code", "energy_above_hull_meV_per_atom": 103, "magnetic_order": "none"}, "notes_on_the_results": {"notes": ["Within 1.5 eV of the Fermi level the density of states, per eV and atom and averaged over about 0.1 eV, is highest (0.85) at +0.85 eV. Within 1.5 eV of the Fermi level it is lowest (0.30) at the lower end of that range."]}, "run_times": {"this_property": ["Our DFT code, r²SCAN+rVV10 single point with density of states, 2 runs (4 atoms, 10×10×10 k-mesh, 18×18×18 k-mesh for the density of states): 30 to 34 s each on 16 vCPUs (Intel Xeon).", "Of these, the runs added for the analysis of the shells (methods run: r²SCAN+rVV10) used 9.1 vCPU-minutes.", "Of these, the runs added for the analysis of the Fermi level (methods run: r²SCAN+rVV10) used 8.0 vCPU-minutes.", "A calculation may also rest on runs that weren't added for it."]}}